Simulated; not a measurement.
{"step": "O–H → H on another O, sought towards the channel's middle, in a cell of charge +1", "site": "one of the stack's own O atoms", "place": "1.4 Å into the amorphous Al₂O₃ from interface 1, β-Ga₂O₃(-201) under amorphous Al₂O₃", "stack": "amorphous Al₂O₃ on β-Ga₂O₃(-201)", "series": ["a proton's hop in amorphous Al₂O₃, towards the channel's middle, in a stack of amorphous Al₂O₃ on β-Ga₂O₃(-201), by its depth at interface 1, β-Ga₂O₃(-201) under amorphous Al₂O₃"], "model": "The clean cell has 270 atoms and is 10.6 × 10.6 Å in the plane. It repeats 14 Å of β-Ga₂O₃ and 11 Å of amorphous Al₂O₃, with no vacuum. The periodic stack has 14 Å of β-Ga₂O₃(-201), at its own lattice, and 11 Å of amorphous Al₂O₃, with two abrupt interfaces and no hydrogen. The glass was melted and quenched between the crystal's faces, with springs to keep the crystal whole, on the learned potential NEP89, and then annealed on the learned potential PET-MAD, while a restraint kept the layers from polarising along the normal. This one was chosen from 8 that r²SCAN relaxed, by their energies, gaps, built-in fields and odd coordinations. r²SCAN aged it by keeping whichever of 350 local disturbances lowered it, and relaxed its atoms and its period. It keeps a mean in-plane tension of 4 GPa, the interfaces' own included. It is one model of many possible local structures. The Al₂O₃ has partly ordered, following the crystal, with its O in five planes, so it is no true glass, though its band edges are taken as the glass's.", "method": "Plane-wave PAW DFT in our DFT code, with waves that fade out about a cutoff of 510 eV and end at 561, the one k-point (¼, ¼, ¼) and 0.01 eV of Gaussian smearing. A model of springs sketched routes for this step, with its possible partners and the sides from which they meet. A learned potential followed those, and proposed 2 routes. The meta-GGA r²SCAN took a single point at each one's top, and relaxed the ends of each, with all atoms free in a fixed lattice. It ran a climbing-image nudged elastic band of five inner images on 2 of them, and the one with about the lowest top is given, with a preference for the named bonds and for low ends. The screened hybrid HSE06 then relaxed that route's ends and band again. The values in the double range-separated hybrid HISS are single points on HSE06's structures. A charge's periodic images are removed by this study's own solution of Komsa and Pasquarello's model for layered dielectrics. A band edge is the bulk's in the same functional, lined up by the potential in its layer. Every functional's start, top and end were solved with a search for lower electronic states. This is one step at one site of one model, and another mechanism can be lower. The energies have no vibrations, tunnelling or temperature.", "known_errors": "Against 10 measured activation energies of H₂'s reaction with dangling bonds and of the H's loss, with zero-point terms, HSE06 was 0.35 eV off on average (16% of their size). That missed our marks, but beat predicting no change between like cases. The others' mean misses were: HISS 0.36 eV (17%), r²SCAN 0.39 eV (18%). At the Si and Ge of a channel, its barriers counted from H₂ in the gas were on average 0.33 eV too low (21%), and its energies to free an H atom 0.48 eV too high (18%). Some of the measured barriers count from H₂ dissolved in the oxide, which could move that first error by 0.1 eV (6%) either way. Those are all in Si, SiGe, SiC or SiO₂, and no other material's, passivant's or step's energy was checked. In 162 cases drawn at random, a wider search from another seed found a top over 0.1 eV lower in r²SCAN for 11, by up to 1.05 eV (65% of its barrier). In 124 cases, VASP's r²SCAN barrier on the same structures differed by 0.01 eV on average (0.9%).", "conventions": "The reaction energy is the end's less the start's. Each is this route's own local minimum, with the reactants or the products side by side, and their lowest form can lie well under it. Atoms keep their numbers in the clean stack, but for added ones and the site's own H, which follow those, and z runs across the layers. Each near atom is given in one periodic image, so a bond may cross the cell's edge. An IAO charge is an atom's charge in our DFT code's intrinsic atomic orbitals. This thin cell's gap is wider than the bulk's, so it can hold a carrier on atoms that it would leave in a thick layer.", "bonds_in_HSE06": {"broken": ["O264–H271"], "formed": ["O136–H271"]}, "barrier_eV": {"HSE06": 0.32, "HISS": 0.41, "r²SCAN": 0.29}, "reverse_barrier_eV": {"HSE06": 0.55, "HISS": 0.67, "r²SCAN": 0.5}, "reaction_energy_eV": {"HSE06": -0.23, "HISS": -0.26, "r²SCAN": -0.21}, "agreement_of_the_functionals": {"spread_of_the_barrier": "0.12 eV, or 38% of HSE06's barrier", "all_give_the_reaction_energy_one_sign": true}, "paths": {"HSE06": {"distance_along_it_angstrom": [0.0, 0.39, 0.75, 1.1, 1.51, 1.96, 2.32], "uncorrected_energy_eV": [0.0, 0.06, 0.33, 0.03, -0.12, -0.2, -0.22], "lengths_angstrom": {"O136–H271": [1.99, 1.72, 1.27, 1.01, 0.98, 0.97, 0.98], "O264–H271": [0.98, 1.01, 1.23, 1.64, 1.95, 2.26, 2.46]}}, "r²SCAN": {"distance_along_it_angstrom": [0.0, 0.39, 0.74, 1.1, 1.52, 1.88, 2.25], "uncorrected_energy_eV": [0.0, 0.06, 0.29, 0.03, -0.12, -0.18, -0.2], "lengths_angstrom": {"O136–H271": [1.98, 1.71, 1.28, 1.02, 0.98, 0.98, 0.98], "O264–H271": [0.98, 1.01, 1.24, 1.66, 1.98, 2.23, 2.43]}}}, "hydrogen's_vibrations_in_r²SCAN": {"moving_atoms_with_all_others_held": ["H271"], "harmonic_modes_per_cm": {"start": [755, 1067, 3342], "top": ["1000i", 1301, 1577], "end": [708, 1098, 3327]}, "zero_point_energy_to_add_eV": {"barrier": {"H": -0.142, "D": -0.1}, "reverse_barrier": {"H": -0.14, "D": -0.099}, "reaction_energy": {"H": -0.002, "D": -0.001}}}, "rates": {"about": "Estimates as (kT/h) exp(−barrier/kT), with any zero-point term above, and with no entropy or tunnelling. They are for atoms that already lie as at that end, so the supply of a reactant isn't in them. A barrier under 0.15 eV has none, nor has a path with no top between its ends, or an end that is held or that lies over a dip. The isotope ratio is from the harmonic partition functions of the modes above. An error of 0.1 eV is a factor of 18 at 125 °C, and of 6 at 400 °C.", "forward at 125 °C": {"log10_per_second": {"HSE06": 10.7, "HISS": 9.5}, "spread_in_decades": 1.2, "rate_over_that_with_D_for_every_moving_H": 3.7}, "forward at 400 °C": {"log10_per_second": {"HSE06": 11.8, "HISS": 11.1}, "spread_in_decades": 0.7, "rate_over_that_with_D_for_every_moving_H": 2.3}, "reverse at 125 °C": {"log10_per_second": {"HSE06": 7.7, "HISS": 6.2, "r²SCAN": 8.4}, "spread_in_decades": 2.2, "rate_over_that_with_D_for_every_moving_H": 3.6}, "reverse at 400 °C": {"log10_per_second": {"HSE06": 10.1, "HISS": 9.2, "r²SCAN": 10.5}, "spread_in_decades": 1.3, "rate_over_that_with_D_for_every_moving_H": 2.3}}, "electrons_in_HSE06": {"gap of β-Ga₂O₃, eV": 4.19, "start": {"iao_charges": {"H271": 0.39, "O136": -0.78, "O264": -0.71}}, "top": {"iao_charges": {"H271": 0.36, "O136": -0.73, "O264": -0.79}}, "end": {"iao_charges": {"H271": 0.39, "O136": -0.66, "O264": -0.88}}}, "ends_in_HSE06": {"start": [{"atom": "H271", "bonds_angstrom": {"O264": 0.977}}, {"atom": "O136", "bonds_angstrom": {"Ga57": 1.833, "Ga51": 1.966, "Ga52": 1.987}, "bond_angles_degrees": [100.4, 116.8, 124.4]}, {"atom": "O264", "bonds_angstrom": {"H271": 0.977, "Al182": 1.91, "Al179": 2.016, "Al193": 2.154}, "bond_angles_degrees": [94.3, 96.1, 97.8, 116.2, 122.2, 128.6]}], "end": [{"atom": "H271", "bonds_angstrom": {"O136": 0.979}}, {"atom": "O136", "bonds_angstrom": {"H271": 0.979, "Ga57": 1.906, "Ga52": 2.092, "Ga51": 2.192}, "bond_angles_degrees": [95.9, 99.0, 99.9, 118.2, 120.1, 123.5]}, {"atom": "O264", "bonds_angstrom": {"Al182": 1.801, "Al179": 1.861, "Al193": 1.907}, "bond_angles_degrees": [100.0, 121.1, 129.5]}]}, "near_atoms_in_HSE06_angstrom": {"start": {"H271": [0.2, 0.29, 0.33], "O264": [0.73, 0.2, 1.15], "O136": [-0.72, -0.28, -1.33], "Al182": [2.04, -1.01, 0.47], "Ga57": [-1.99, 0.88, -0.71], "Al193": [-0.94, -0.21, 2.45], "O266": [-2.01, 0.96, 1.16], "O221": [-1.27, -1.82, 1.26], "Ga51": [0.81, 0.24, -2.45], "O126": [2.01, -0.99, -1.31], "O137": [1.4, 1.78, -1.45], "Al179": [1.23, 1.91, 2.08], "Al161": [-0.16, -3.01, 0.53], "O256": [1.5, -2.58, 1.04], "O233": [0.11, 3.01, 1.07], "O125": [-0.17, -3.06, -1.29], "Ga52": [-1.38, -1.86, -2.34], "O261": [-0.54, 1.63, 3.1], "O223": [3.5, -0.27, 1.1], "O120": [0.38, -1.5, -3.4], "O246": [0.0, -1.31, 3.62], "O99": [-0.26, 1.32, -3.66], "O269": [2.29, 0.96, 3.31], "O92": [-2.42, -0.8, -3.62]}, "top, those over 0.1 Å from the start": {"H271": [0.0, 0.0, 0.0], "O264": [0.61, 0.16, 1.05], "O136": [-0.59, -0.19, -1.11]}, "end, those over 0.1 Å from the start": {"H271": [-0.71, -0.81, -0.41], "O264": [0.7, 0.25, 1.31], "O136": [-0.87, -0.34, -1.26], "Al182": [1.89, -0.87, 0.55], "Ga57": [-2.08, 0.99, -0.64], "Al193": [-0.81, -0.14, 2.41], "O221": [-1.24, -1.81, 1.13], "O126": [1.92, -0.96, -1.28], "Ga52": [-1.44, -1.96, -2.46]}}, "other_routes_in_r²SCAN": ["Its top lies 0.17 eV over the given one's."], "run_times": ["r²SCAN relaxation in our DFT code (270 atoms): 60 s on 16 vCPUs (AMD EPYC).", "r²SCAN single point with a search for lower states in our DFT code, 4 runs (270 to 271 atoms): 108 to 284 s each on 16 vCPUs (AMD EPYC, Intel Xeon).", "sketches of the reaction's routes from a model of springs: 3 s on 2 vCPUs (AMD EPYC).", "searches for saddles and their ends with a learned potential, and not DFT (271 atoms): 16 s on one shared H100.", "r²SCAN single point in our DFT code, 2 runs (271 atoms): 46 to 52 s each on 16 vCPUs (AMD EPYC).", "r²SCAN relaxation of a reaction's end in our DFT code, 4 runs (271 atoms): 56 to 80 s each on 16 vCPUs (AMD EPYC, Intel Xeon).", "r²SCAN elastic band in our DFT code, 2 runs (271 atoms): 544 to 575 s each on 16 vCPUs (AMD EPYC, Intel Xeon).", "HSE06 relaxation in our DFT code (270 atoms): 278 s on 16 vCPUs (AMD EPYC).", "HSE06 single point with a search for lower states in our DFT code (270 atoms): 558 s on 32 vCPUs (AMD EPYC).", "HSE06 relaxation of a reaction's end in our DFT code, 2 runs (271 atoms): 11 to 12 s each on one H200.", "HSE06 elastic band in our DFT code (271 atoms): 65 s on one H200.", "HSE06 single point with a search for lower states in our DFT code, 3 runs (271 atoms): 33 to 38 s each on one H200.", "HISS single point with a search for lower states in our DFT code, 3 runs (271 atoms): 47 to 48 s each on one H200.", "HISS single point with a search for lower states in our DFT code (270 atoms): 734 s on 32 vCPUs (AMD EPYC).", "r²SCAN displacements of hydrogen in our DFT code, 3 runs (271 atoms): 207 to 298 s each on 16 vCPUs (Intel Xeon)."]}